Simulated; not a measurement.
{"formula": "LiTlZnTe2", "space_group": "C2/m", "property": "refractive index and optical absorption", "method": {"name": "r²SCAN with spin–orbit coupling, by independent particles, with the shift that would give HSE06's gap without the coupling, and without excitons, local fields or phonons", "program": "dft", "known_error": "In our tests it missed 15 measured gaps of compounds of Tl, Pb or Bi by 0.4 eV on average, mostly too low, and eight refractive indices were 4% too high."}, "notes": ["Each transition is smeared by 0.1 eV, which limits how well an onset is placed.", "The remaining notes are on the crystal's structure and ground state.", "The gap in r²SCAN+rVV10 is typically 20 to 30% too narrow, by our tests.", "With spin–orbit coupling a gap in r²SCAN+rVV10 is usually too narrow, so it needn't be nearer the real one than the gap without."], "caution": "Some of these results are doubtful; see the notes after them.", "structure": {"cell": {"a": 14.13, "b": 4.438, "c": 11.156, "beta": 126.27}, "sites": [["Li", "4i", 0.1384, 0, 0.4222], ["Tl", "4i", 0.3326, 0, 0.8671], ["Zn", "4i", 0.4556, 0, 0.3111], ["Te", "4i", 0.0794, 0, 0.845], ["Te", "4i", 0.3301, 0, 0.4176]], "relaxed_in": "r²SCAN+rVV10", "starting_structure": "a calculated one from the Alexandria database"}, "values": {"refractive_index_at_long_wavelengths": 2.98, "electronic_permittivity": 8.87, "refractive_index_at_589_nm": 3.7, "refractive_index_at_589_nm_by_polarisation": {"along a": 3.41, "along b": 3.79, "perpendicular to the ab plane": 3.89}, "birefringence_at_long_wavelengths": 0.26, "birefringence_at_589_nm": 0.478, "abbe_number": null, "onset_of_direct_absorption_at_1_per_μm_eV": 1.86, "onset_above_band_gap_eV": 0.26, "onset_of_direct_absorption_at_10_per_μm_eV": 2.31, "direct_absorption_at_589_nm_per_μm": 4.9, "efficiency_of_an_ideal_solar_cell_0.5_μm_thick_by_direct_absorption_percent": 21.5}, "ground_state": {"method": "r²SCAN+rVV10", "program": "dft", "energy_above_hull_meV_per_atom": 42, "magnetic_order": "none"}, "notes_on_the_results": {"notes": ["Every transition is moved up by 0.27 eV, which without the coupling would make the least direct gap 2.02 eV, as in HSE06. The coupling narrows r²SCAN's least direct gap by 0.22 eV, to 1.53 eV, which the shift makes 1.80 eV. It narrows r²SCAN's band gap by 0.30 eV, and the same change turns the 1.90 eV in HSE06 into 1.61 eV.", "The absorption at 589 nm is rough: near that height above the edge, a sum on this k-mesh without the coupling is up to 30% off the converged absorption. The absorption that is given below without the coupling is the converged one.", "Some polarisation reaches 1 per μm at 1.84 eV, and at 2.05 eV all of them do, a spread of 0.21 eV. The first polarisation lies nearly perpendicular to the ab plane and the last at 14° from a, 69° apart.", "Up to 9 eV, the mean ε₂, smoothed by 0.1 eV, has a peak of 14 at 3.6 eV.", "Light of 589 nm lies above the direct gap, so the index there is the real part of a complex one, which we haven't tested and which can change fast with the wavelength. The mean index rises by 0.3335 from 656 to 486 nm, for an Abbe number of 8.1, which doesn't count, since the crystal absorbs at or near those wavelengths.", "Sunlight (AM1.5G) offers 25.3 mA/cm² above the band gap of 1.61 eV, of which a film 500 nm thick on a mirror, with no reflection at its front, absorbs 18.0 by direct transitions. With only the radiative loss of a perfect absorber with that gap, a film's efficiency would be 21.5%.", "Without the coupling, by the same functional and shift, absorption would reach 1 per μm at 2.17 eV, which is 0.27 eV above its band gap of 1.90 eV; the spread between polarisations would be 0.30 eV; at 589 nm the absorption would be 0.63 per μm and the index 3.43; a film's efficiency would be 17.3%."]}, "run_times": {"this_property": ["r²SCAN single point, 2 runs (10 atoms): 11 s (30 k-points) and 16 s (160 k-points) on 4 vCPUs (Intel Xeon).", "r²SCAN single point with band energies (10 atoms, 30 k-points, bands at 84 k-points): 11 s on 16 vCPUs (Intel Xeon).", "r²SCAN single point with band energies, 3 runs (10 atoms, 30 k-points): from 17 s (bands at 15 k-points) to 53 s (bands at 48 k-points) on 4 vCPUs (Intel Xeon), summing to 1.7 min.", "HSE06 single point with band energies (10 atoms, 30 k-points, bands at 9 k-points): 22 s on 16 vCPUs (Intel Xeon).", "r²SCAN+SOC single point with band energies (10 atoms, 30 k-points, with a search for the band edges over many further k-points): 25 s on 16 vCPUs (Intel Xeon).", "r²SCAN+SOC single point with independent-particle optics (10 atoms, 60 k-points, 1,620-point k-mesh for the optics, 222 bands): 15 min on 16 vCPUs (Intel Xeon).", "r²SCAN single point with independent-particle optics (10 atoms, 60 k-points, 1,620-point k-mesh for the optics, 111 bands): 58 s on 16 vCPUs (Intel Xeon).", "r²SCAN single point with independent-particle optics (10 atoms, 81 k-points, 111 bands, k·p interpolation between the k-points): 2.0 min on 4 vCPUs (Intel Xeon).", "Together these used 4.8 vCPU-hours."]}}